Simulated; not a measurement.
{"formula": "Ti2Pd2Cu2InGa", "space_group": "P-4m2", "property": "orbital make-up of the electronic states", "method": {"name": "r²SCAN, with Löwdin's projections of the states", "program": "our DFT code", "known_error": "In our tests on 61 crystals, our DFT code and VASP agreed within 0.05 eV on a centre and 1 point on a share nine times in ten, but another choice of orbitals often changes a share by 10 to 60% of itself, and typically moves a centre by 0.1 eV, or by 0.3 for an early metal's d and 0.7 for a metal's p."}, "notes": ["Our DFT code projects the states on free atoms' orbitals, made orthogonal by Löwdin's method, and our own script averages over energy, so counts and shares are approximate.", "A shell's centre is the mean energy of the middle 80% of its filled states, over all its element's atoms, and its marks are the means around their 10% and 90% points. Its count includes its share of the bonds, so a formally empty shell has one too.", "Energies are from the Fermi level, and states are counted down to −12 eV, or −17 for Ti 3d, In 5s, In 5p, Ga 4s and Ga 4p. A shell may have gaps between its marks, so its centre is a mean and needn't be a level. Weight in a distant band can pull a mark far out, and the centre too.", "Densities of states are of both spins, and are converged to about 5%, except beside narrow peaks and in dips. Those at the Fermi level are averaged over about 0.1 eV, so beside a steep edge they take in its tail.", "The rest of the states lies in shells that aren't named, such as most elements' outer s, or in no orbital, as between the atoms. Most metals' empty p shells aren't projected on, so their neighbours' counts and shares take in part of that weight.", "These states are calculated without spin–orbit coupling, which would split In 5p."], "structure": {"cell": {"a": 4.344, "c": 6.33}, "sites": [["Ti", "1a", 0, 0, 0], ["Ti", "1c", 0.5, 0.5, 0.5], ["Pd", "2g", 0, 0.5, 0.2667], ["Cu", "2g", 0, 0.5, 0.7336], ["In", "1b", 0.5, 0.5, 0], ["Ga", "1d", 0, 0, 0.5]], "relaxed_in": "r²SCAN", "starting_structure": "a calculated one from the Open Quantum Materials Database"}, "values": {"filled_shells": {"Ti 3d": {"electrons_per_atom": 2.9, "centre_eV": -1.97, "lower_mark_eV": -5.1, "upper_mark_eV": -0.2}, "Pd 4d": {"electrons_per_atom": 9.2, "centre_eV": -3.85, "lower_mark_eV": -5.2, "upper_mark_eV": -2.2}, "Cu 3d": {"electrons_per_atom": 9.7, "centre_eV": -3.32, "lower_mark_eV": -4.3, "upper_mark_eV": -2.4}, "In 5s": {"electrons_per_atom": 1.2, "centre_eV": -6.62, "lower_mark_eV": -8.3, "upper_mark_eV": -2.2}, "In 5p": {"electrons_per_atom": 2.8, "centre_eV": -3.17, "lower_mark_eV": -6.0, "upper_mark_eV": -0.7}, "Ga 4s": {"electrons_per_atom": 1.2, "centre_eV": -7.28, "lower_mark_eV": -9.0, "upper_mark_eV": -2.3}, "Ga 4p": {"electrons_per_atom": 2.8, "centre_eV": -3.33, "lower_mark_eV": -6.0, "upper_mark_eV": -0.6}}, "states_at_the_fermi_level_per_eV_per_atom": 0.47, "mean_states_per_eV_per_atom_in_ranges_from_the_fermi_level": {"−1.5 to 0 eV": 0.62, "−0.3 to 0 eV": 0.64, "0 to 0.3 eV": 0.3, "0 to 1.5 eV": 0.87}, "shares_at_the_fermi_level_percent": {"Ti 3d": 62, "Pd 4d": 9, "Cu 3d": 8, "Ga 4p": 7, "In 5p": 5, "the rest": 7}, "states_at_the_fermi_level_per_eV_per_atom_of_its_element": {"Ti 3d": 1.17, "Pd 4d": 0.17, "Cu 3d": 0.16, "In 5s": 0.014, "In 5p": 0.19, "Ga 4s": 0.016, "Ga 4p": 0.27}}, "ground_state": {"method": "r²SCAN", "program": "our DFT code", "energy_above_hull_meV_per_atom": 27, "magnetic_order": "none"}, "notes_on_the_results": {"notes": ["Within 1.5 eV of the Fermi level the density of states, per eV and atom and averaged over about 0.1 eV, is highest (1.90) at +1.10 eV. It stays above half of that from +0.88 to +1.48 eV. Within 1.5 eV of the Fermi level it is lowest (0.24) at +0.25 eV."]}, "run_times": {"this_property": ["Our DFT code, r²SCAN single point with density of states (8 atoms, 384 k-points, 2,475-point k-mesh for the density of states): 26 s on 16 vCPUs (AMD EPYC)."]}}